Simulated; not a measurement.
{"material": "perovskite CaTiO₃ with 2 Na for Ca and 2 Ta for Ti in 8 formula units, with its cations in a quasi-random order, stress-free", "wanted": "its permittivity, soft modes and gap, as a capacitor's dielectric", "series": ["perovskite ATiO₃ with 2 Na for A and 2 Ta for Ti in 8 formula units, with its cations in a quasi-random order, stress-free: A changes", "perovskite CaTiO₃ with 2 M for Ca and 2 Ta for Ti in 8 formula units, with its cations in a quasi-random order, stress-free: M changes", "perovskite CaTiO₃ with n times 1 Na for Ca and 1 Ta for Ti, with its cations in a quasi-random order, stress-free: the share changes", "perovskite CaTiO₃ with 2 Na for Ca and 2 M for Ti in 8 formula units, with its cations in a quasi-random order, stress-free: M changes", "perovskite CaTiO₃ with 2 Na for Ca in 8 formula units, made neutral, with its cations in a quasi-random order, stress-free: what makes it neutral changes"], "method": "Plane-wave PAW DFT in VASP 6.6.1 (a patched build, r10 and r13), at 0 K and without spin, in a neutral periodic cell, Ca₆Na₂Ti₆Ta₂O₂₄. It has a cutoff of 600 eV, mostly the GW potentials, a correction for Pulay stress, and 8 k-points, moved a quarter of a step off Γ. Its cations' order is the one in that cell whose pair correlations are nearest to a random alloy's. The learned potential PET-MAD searched for distortions from 34 shaken starts, and PBEsol relaxed its lowest 3 minima and went on from the lowest. As the cell repeats, its added Na and Ta atoms form endless rows of sites under 4 Å apart. Each functional relaxed the atoms and the lattice itself, and went on downhill wherever a vibration at Γ was unstable, alone or with a strain, whose stiffness was taken from the learned potential. So only distortions with this cell's period were tried. Force constants are by central differences: along all 117 directions in PBEsol, and along the soft and polar ones (26 in r²SCAN+rVV10 and 24 in the LDA) in the others, with PBEsol's between the rest. Optical permittivities and Born charges are by perturbation theory, which VASP doesn't have for meta-GGAs. So each permittivity that is labelled r²SCAN+rVV10 has that functional's structure and forces, but PBEsol's optical part and Born charges on that structure. For fields of 1 MV/cm, the atoms are relaxed at fixed strain under the field's forces on their zero-field Born charges, with the symmetry that the field leaves. Gaps are on a finer mesh through Γ. A hybrid's is for the r²SCAN+rVV10 structure, as PBEsol's gap there plus the hybrid's change from it on a coarse mesh. The dielectric-dependent hybrid is PBE0 with its share of exact exchange set to 1 over PBEsol's mean optical permittivity there. In r²SCAN+rVV10 the force on an atom of Na has a numerical ripple as it crosses the real-space grid. That was measured by sliding the whole crystal rigidly, at one k-point, and taken off the force constants, though some of it remains in the structure and in the values in a field. ", "definitions": "Permittivities are relative and at fixed strain, for one domain with classical ions at 0 K, and have no part from moving walls, hopping defects or carriers. a, b and c are the conventional axes of the ideal perovskite structure, as this cell deforms them. Where it shears them, values along a, b and c are along the three perpendicular directions that lie nearest to them. A mean is a third of the trace. A numerical range is for every force constant being 0.1 eV/Å² stiffer or softer, and a permittivity is given as over a value where a direction that carries a dipole is too flat to resolve. The permittivity between two fields is the change in electric displacement over the change in field, each applied to the relaxed cell. An axis's soft mode is the lowest transverse vibration that gives at least a tenth of the ions' permittivity along it, or else the one that gives most. Where several give about a tenth, a slight change in the forces can change which that is. A negative frequency is an imaginary one. A polar distortion is one that allows a polarisation which the ions on their ideal sites wouldn't, and may be only a dopant's off-centring. Shifts are from the nearest ideal sites, less the anions' mean shift. Their polarisation has no part from the electrons, and includes that of the atoms that move around a dopant or vacancy, which isn't ferroelectricity. Space groups hold within 0.012 Å, and coordinations are Hoppe's effective ones. A cell's framework is the bonds of the cations on Ti's sites, up to 1.3 times each one's mean length. The cell counts as its phase while it keeps most of the ideal framework's bonds, gains few others, and keeps roughly its shape, so it may be tilted, distorted, or rebuilt around a dopant.", "known_errors": ["Against measurements, where the first method is judged by marks that were set beforehand. In these checks alone, a cell with any polar distortion counts as having a 1/ε of 0, since none of the measured crystals is ferroelectric.", "1/ε of titanates and KTaO₃ at room temperature, in r²SCAN+rVV10, PBEsol and the LDA: 5 values are off by a mean 46%, 61% and 32%, or with signs −43%, −61% and −12% (mark 20%). That misses. Scored again afterwards, with each polar cell's own permittivity: 5 values are off by a mean 36%, 42% and 32%, or with signs −33%, −41% and −12%.", "1/ε of rutile, titanates and BaZrO₃ under 50 K, in r²SCAN+rVV10, PBEsol and the LDA: 6 values are off by a mean 32%, 49% and 31%, or with signs −27%, −49% and −2.7% (mark 20%). That misses.", "1/ε between undoped oxides or their axes, in r²SCAN+rVV10, PBEsol and the LDA: 20 changes are off by 23%, 24% and 26% of their mean size (mark 50%); the sign is right in 20, 20 and 20 of 20 (mark 80%). That passes. Scored again afterwards, with each polar cell's own permittivity: 20 changes are off by 24%, 26% and 26% of their mean size; the sign is right in 20, 19 and 20 of 20.", "1/ε with doping or alloying, in rutile, perovskites and MgO, where Al in rutile has only a sign, in r²SCAN+rVV10, PBEsol and the LDA: 7 changes are off by 132%, 122% and 136% of their mean size (mark 50%); the sign is right in 8, 5 and 7 of 10 (mark 80%). That misses. Scored again afterwards, with each polar cell's own permittivity: 7 changes are off by 62%, 72% and 63% of their mean size; the sign is right in 8, 6 and 7 of 10.", "Whether a crystal, alloy or strained film is ferroelectric when cold, in r²SCAN+rVV10, PBEsol and the LDA: it's right in 17, 15 and 17 of 19 (mark 80%). That passes.", "SrTiO₃'s permittivity between ±1 MV/cm at room temperature, from a fit that is probably extrapolated, and which of two directions in rutile a field lowers more, in r²SCAN+rVV10, PBEsol and the LDA: 1 value is off by 39%, 54% and 17%, or with signs 39%, 54% and 17% (mark 30%); the sign is right in 1, 1 and 1 of 1 (mark 100%). That misses.", "Undoped oxides' soft modes at room temperature, in r²SCAN+rVV10, PBEsol and the LDA: 11 values are off by a mean 17%, 27% and 15%, or with signs −14%, −27% and −9% (mark 15%). That misses.", "Undoped oxides' lattice constants at room temperature, in r²SCAN+rVV10, PBEsol and the LDA: 12 values are off by a mean 0.2%, 0.3% and 1.2%, or with signs −0.2%, −0.3% and −1.2% (mark 0.5%). That passes.", "Undoped oxides' optical permittivity, which for the first method is PBEsol's on its structure, in r²SCAN+rVV10, PBEsol and the LDA: 7 values are off by a mean 15%, 16% and 15%, or with signs 15%, 16% and 15% (mark 10%). That misses.", "Undoped oxides' gaps, mostly optical ones, in HSE06, the dielectric-dependent hybrid, r²SCAN+rVV10, PBEsol and the LDA: 18 values are off by a mean 8%, 6%, 29%, 42% and 40%, or with signs −2.6%, 3.0%, −29%, −42% and −40% (mark 10%); 11 changes are off by 38%, 20%, 38%, 48% and 43% of their mean size (mark 50%); the sign is right in 10, 11, 10, 9 and 10 of 11 (mark 80%). That passes.", "Undoped CaTiO₃'s permittivity in r²SCAN+rVV10 is about 290 to 590 along its axes, against a measured 170 at room temperature (quoted by Železný and others).", "A ferroelectric cell's permittivity is that of one frozen domain. So a dopant or strain that makes it more polar can lower it here, and yet raise it at room temperature, by bringing the Curie point nearer. No such permittivity has a check against measurements.", "A finer k-mesh moved a soft mode's force constant by up to 0.1 eV/Å² in rutile, anatase and SrTiO₃, which is about 3% of a permittivity of 100, and 30% of one of 1,000. Equivalent axes can differ by as much. Four cases were repeated whole on finer meshes, which moved their gaps by under 1%.", "In the first 63 repeats in Quantum ESPRESSO, with other potentials, PBEsol's 1/ε differed by a median 3%. Soft crystals differed more: KTaO₃'s permittivity was about 330 here and 2,500 there, and BaO's 109 and 75.", "A doped cell is one arrangement, and not an average over them. So the arrangement, and the cell's shape, can decide the sign of a change, and of a trend with the share.", "The learned potential slightly favours polar forms. Of the first 135 cells that were searched again from another seed, two ended lower, by 1 and 4 meV per formula unit. "], "doubts": ["Some of these results are doubtful; see the notes after them."], "static_permittivity_along_a_b_c": {"r²SCAN+rVV10": [61.2, 170, 285], "PBEsol": [57.8, 266, 222], "LDA": [60.6, 120, 152]}, "mean_static_permittivity": {"LDA": 111}, "principal_static_permittivities": {"r²SCAN+rVV10": [58.4, 154, 304], "PBEsol": [56.5, 177, 313], "LDA": [59.4, 113, 161]}, "optical_permittivity_along_a_b_c": {"PBEsol on the r²SCAN+rVV10 structure": [5.67, 5.88, 5.87], "PBEsol": [5.62, 5.86, 5.83], "LDA": [5.77, 5.93, 5.91]}, "along b (the most polarisable axis in PBEsol)": {"static_permittivity's_numerical_range": {"r²SCAN+rVV10": [154, 193], "PBEsol": [223, 336], "LDA": [113, 129]}, "permittivity_between_fields_of_±1_MV_per_cm": {"r²SCAN+rVV10": 119, "PBEsol": 128, "LDA": 100}, "polarisation_gained_in_each_field_uC_per_cm2": {"r²SCAN+rVV10": [8.98, 11.98], "PBEsol": [11.48, 10.95], "LDA": [8.73, 8.84]}, "energy_stored_in_each_field_J_per_cm3": {"r²SCAN+rVV10": [3.97, 4.88], "PBEsol": [4.52, 4.5], "LDA": [4.02, 4.08]}}, "soft_mode_along_a_b_c_per_cm": {"r²SCAN+rVV10": [240, 59, 59], "PBEsol": [239, 53, 53], "LDA": [116, 81, 79]}, "its_share_of_the_ions'_permittivity": {"r²SCAN+rVV10": [0.18, 0.18, 0.73], "PBEsol": [0.13, 0.68, 0.18], "LDA": [0.09, 0.31, 0.31]}, "the_cell's_lowest_and_highest_optical_vibration_per_cm": {"PBEsol": [53, 870]}, "gap_eV": {"r²SCAN+rVV10": 2.9, "PBEsol": 2.53, "LDA": 2.51, "HSE06": 4.06, "dielectric-dependent hybrid": 4.09}, "dielectric-dependent_hybrid's_share_of_exact_exchange": 0.172, "space_group": {"r²SCAN+rVV10": "P1, with a polar distortion", "PBEsol": "P1, with a polar distortion", "LDA": "P1, with a polar distortion"}, "a_b_c_A": {"r²SCAN+rVV10": [3.841, 3.824, 3.825], "PBEsol": [3.844, 3.822, 3.825], "LDA": [3.799, 3.785, 3.788]}, "angles_deg": {"r²SCAN+rVV10": [90.0, 91.0, 89.9], "PBEsol": [90.0, 91.1, 89.9], "LDA": [90.0, 91.2, 89.9]}, "volume_per_formula_unit_A3": {"r²SCAN+rVV10": 56.17, "PBEsol": 56.18, "LDA": 54.46}, "mean_polar_shift_of_Ti_along_a_b_c_A": {"r²SCAN+rVV10": [-0.099, 0.016, 0.012], "PBEsol": [-0.108, 0.004, 0.028], "LDA": [-0.087, 0.006, 0.014]}, "polarisation_of_the_ions'_shifts_by_formal_charges_uC_per_cm2": {"LDA": 13.4}, "mean_angle_at_the_anions_that_join_octahedra_deg": {"r²SCAN+rVV10": 154.2, "PBEsol": 154.0, "LDA": 153.1}, "what_explains_them_in_r²SCAN+rVV10": {"by_element": {"Na": {"mean_bond_A": 2.518, "shortest_bond_A": 2.315, "coordination": 7.3, "largest_shift_A": 0.12, "mean_PBEsol_born_charge_along_a_b_c_e": [1.08, 1.12, 1.12]}, "Ca": {"mean_bond_A": 2.462, "shortest_bond_A": 2.3, "coordination": 7.7, "largest_shift_A": 0.32, "mean_PBEsol_born_charge_along_a_b_c_e": [2.49, 2.4, 2.41]}, "Ti": {"mean_bond_A": 1.948, "shortest_bond_A": 1.831, "coordination": 5.8, "largest_shift_A": 0.13, "mean_PBEsol_born_charge_along_a_b_c_e": [6.45, 6.87, 6.81]}, "Ta": {"mean_bond_A": 1.974, "shortest_bond_A": 1.925, "coordination": 6.0, "largest_shift_A": 0.06, "mean_PBEsol_born_charge_along_a_b_c_e": [7.39, 7.83, 7.78]}, "O": {"largest_shift_A": 0.54, "mean_PBEsol_born_charge_along_a_b_c_e": [-2.94, -3.06, -3.05]}}, "framework's_bonds": {"ideal": 48, "lost": 0, "new": 0}, "valence_edge": {"over_the_mean_potential_at_the_oxygen_cores_eV": 122.06, "elements'_shares": {"O": 0.95}}, "conduction_edge": {"over_the_mean_potential_at_the_oxygen_cores_eV": 124.96, "elements'_shares": {"Ti": 0.84, "Ta": 0.08, "O": 0.06}}}, "changes": {"from": "perovskite CaTiO₃, stress-free", "1000 over the mean static permittivity": {"r²SCAN+rVV10": 3.8, "PBEsol": 5.3, "LDA": 3.8, "methods_agree_on_the_sign": "yes", "note": "In PBEsol this change is only an estimate, since a direction in the cell that it's compared with is too flat to resolve. With a force constant of 0.02 eV/Å² there, 1000 over that cell's permittivity is 0.2, but it could be from 0 to 0.9."}, "the permittivity between fields of ±1 MV/cm along the most polarisable axis": {"r²SCAN+rVV10": -72.0, "PBEsol": -80.0, "LDA": -49.0, "methods_agree_on_the_sign": "yes"}, "the gap, in eV": {"r²SCAN+rVV10": 0.06, "PBEsol": 0.1, "LDA": 0.09, "HSE06": 0.09, "dielectric-dependent hybrid": 0.23, "methods_agree_on_the_sign": "yes"}}, "r²SCAN+rVV10_structure": {"cell_A": [[7.681, 0.005, -0.064], [0.005, 7.649, 0.003], [-0.064, 0.003, 7.649]], "fractional_positions": {"Na": "0.0123 0.9885 0.9960; 0.5114 0.9874 0.9941", "Ca": "0.0117 0.9924 0.4675; 0.9743 0.5097 0.0272; 0.9821 0.5131 0.5157; 0.5186 0.9900 0.4745; 0.4821 0.5088 0.0325; 0.4701 0.5104 0.5082", "Ti": "0.2376 0.2491 0.2461; 0.2447 0.7555 0.2461; 0.2390 0.7486 0.7570; 0.7406 0.2524 0.2531; 0.7463 0.7548 0.2487; 0.7376 0.7515 0.7513", "Ta": "0.2505 0.2458 0.7549; 0.7500 0.2457 0.7536", "O": "0.3042 0.2183 0.0008; 0.0039 0.2194 0.2057; 0.2737 0.0006 0.2977; 0.2068 0.2919 0.5000; 0.0034 0.3029 0.7945; 0.1991 0.9995 0.7171; 0.2901 0.7773 0.9990; 0.0020 0.7789 0.2160; 0.2281 0.4988 0.2077; 0.2171 0.7112 0.4993; 0.0056 0.6982 0.7822; 0.3093 0.4986 0.7765; 0.7092 0.2985 0.9986; 0.5060 0.2853 0.2977; 0.7143 0.0015 0.2279; 0.8032 0.2126 0.5009; 0.5018 0.2068 0.6954; 0.7868 0.9996 0.7918; 0.7182 0.7053 0.9976; 0.5032 0.7172 0.2865; 0.7918 0.4996 0.2787; 0.7910 0.7871 0.4995; 0.5045 0.7882 0.7063; 0.7180 0.4991 0.6960"}}, "notes_on_the_results": {"doubts": ["In PBEsol a vibration that carries a dipole is so soft that the static permittivity along b (the most polarisable axis in PBEsol) is uncertain by more than 20%.", "In r²SCAN+rVV10, PBEsol and the LDA the cell is polar, so its permittivity may be a frozen ferroelectric's, and far from that at room temperature."]}, "run_times": ["a search with the learned potential PET-MAD, 3 runs (20 to 40 atoms): 93 to 260 s each on 16 vCPUs (AMD EPYC).", "PBEsol relaxation in VASP, 4 runs (40 atoms): 245 to 635 s each on 32 vCPUs (AMD EPYC, Intel Xeon).", "PBEsol forces on displaced atoms in VASP, 13 runs (40 atoms): 1,050 to 2,595 s each on 32 vCPUs (AMD EPYC, Intel Xeon).", "r²SCAN+rVV10 relaxation in VASP, 2 runs (40 atoms): 1,009 to 1,374 s each on 32 vCPUs (AMD EPYC).", "PBEsol permittivity and Born charges by perturbation theory in VASP, 2 runs (40 atoms): 2,251 to 2,299 s each on 32 vCPUs (AMD EPYC, Intel Xeon).", "r²SCAN+rVV10 forces on displaced atoms in VASP, 13 runs (40 atoms): 655 to 1,890 s each on 32 vCPUs (AMD EPYC, Intel Xeon).", "r²SCAN+rVV10 forces on a crystal that slides across the grid in VASP, 7 runs (20 to 40 atoms): 260 to 2,977 s each on 16 vCPUs (AMD EPYC, Intel Xeon).", "r²SCAN+rVV10 relaxation under constant forces in VASP, 4 runs (40 atoms): 1,010 to 1,603 s each on 32 vCPUs (AMD EPYC, Intel Xeon).", "r²SCAN+rVV10 levels on a fine mesh in VASP (40 atoms): 1,360 s on 32 vCPUs (AMD EPYC).", "PBEsol relaxation under constant forces in VASP, 2 runs (40 atoms): 597 to 750 s each on 32 vCPUs (AMD EPYC).", "PBEsol levels on a fine mesh in VASP, 2 runs (40 atoms): 682 to 791 s each on 32 vCPUs (AMD EPYC).", "LDA relaxation in VASP (40 atoms): 779 s on 32 vCPUs (AMD EPYC).", "LDA forces on displaced atoms in VASP, 6 runs (40 atoms): 286 to 1,270 s each on 32 vCPUs (AMD EPYC).", "LDA permittivity and Born charges by perturbation theory in VASP (40 atoms): 2,422 s on 32 vCPUs (Intel Xeon).", "LDA relaxation under constant forces in VASP, 2 runs (40 atoms): 445 to 768 s each on 32 vCPUs (AMD EPYC, Intel Xeon).", "LDA levels on a fine mesh in VASP (40 atoms): 733 s on 32 vCPUs (Intel Xeon).", "HSE06 single point in VASP, 3 runs (20 to 40 atoms): 455 to 2,752 s each on 32 vCPUs (AMD EPYC).", "dielectric-dependent hybrid single point in VASP (40 atoms): 1,310 s on 32 vCPUs (AMD EPYC).", "PBEsol relaxation in VASP, 5 runs (20 atoms): 74 to 219 s each on 16 vCPUs (AMD EPYC, Intel Xeon).", "PBEsol forces on displaced atoms in VASP, 4 runs (20 atoms): 404 to 636 s each on 16 vCPUs (AMD EPYC, Intel Xeon).", "r²SCAN+rVV10 relaxation in VASP, 2 runs (20 atoms): 630 to 1,005 s each on 16 vCPUs (AMD EPYC).", "PBEsol permittivity and Born charges by perturbation theory in VASP, 2 runs (20 atoms): 524 to 872 s each on 16 vCPUs (AMD EPYC).", "r²SCAN+rVV10 forces on displaced atoms in VASP, 6 runs (20 atoms): 498 to 1,066 s each on 16 vCPUs (AMD EPYC, Intel Xeon).", "LDA relaxation in VASP, 2 runs (20 atoms): 141 to 160 s each on 16 vCPUs (AMD EPYC).", "LDA forces on displaced atoms in VASP, 3 runs (20 atoms): 151 to 623 s each on 16 vCPUs (AMD EPYC).", "PBEsol levels on a fine mesh in VASP, 2 runs (20 atoms): 107 to 158 s each on 16 vCPUs (AMD EPYC, Intel Xeon)."]}